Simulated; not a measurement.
{"formula": "Mn3FeNb8O24", "space_group": "P2", "property": "electric field gradients and quadrupole couplings", "method": {"name": "r²SCAN+U (U = 1.7 eV on Mn and 2.5 eV on Fe)", "program": "dft", "known_error": "In our tests on 74 crystals, none a known magnet or with a U, 83 quadrupole couplings lay typically 10% from the measured ones, but small ones can be far off, and in four salts with nearly degenerate d orbitals Fe's Mössbauer splittings were mostly 1.6 to 3 times too large."}, "notes": ["The gradients are for atoms at rest. Vzz is the tensor's principal value of largest size. A coupling is the size of eQVzz/h, for the isotope's tabulated quadrupole moment Q (Stone, IAEA, INDC(NDS)-0833, 2021). A site's number counts its element's sites in the structure's order.", "The gradients are those of the magnetic state, whose order, uneven filling of the orbitals or slight distortion can give a site a gradient or an asymmetry that the structure's symmetry forbids. Where it makes a site's atoms differ, the largest is given. An NQR line leaves out the hyperfine field of that order, which would split it.", "The remaining notes are on the crystal's structure and ground state.", "In our tests on oxides, the gap in r²SCAN with a U missed measured ones by 0.5 eV on average, and was about as often too wide as too narrow.", "r²SCAN+U can choose the wrong magnetic order, or give one to a crystal that really has none."], "caution": "Some of these results are doubtful; see the notes after them.", "values": {"sites": {"Mn1": {"Vzz_1e21_V_per_m2": 1.38, "asymmetry": 0.38, "isotope": "55Mn", "quadrupole_coupling_size_MHz": 11.0, "highest_NQR_line_MHz": 3.21}, "Mn2": {"Vzz_1e21_V_per_m2": 0.75, "asymmetry": 0.95, "isotope": "55Mn", "quadrupole_coupling_size_MHz": 5.97, "highest_NQR_line_MHz": 1.59}, "Mn3": {"Vzz_1e21_V_per_m2": 1.37, "asymmetry": 0.35, "isotope": "55Mn", "quadrupole_coupling_size_MHz": 11.0, "highest_NQR_line_MHz": 3.21}, "Fe": {"Vzz_1e21_V_per_m2": 21.0, "asymmetry": 0.34}, "Nb1": {"Vzz_1e21_V_per_m2": 6.98, "asymmetry": 0.35, "Vzz_axis": "at 43° to its shortest bond (to O)", "isotope": "93Nb", "quadrupole_coupling_size_MHz": 54.0, "highest_NQR_line_MHz": 8.91}, "Nb2": {"Vzz_1e21_V_per_m2": 6.98, "asymmetry": 0.17, "Vzz_axis": "at 40° to its shortest bond (to O)", "isotope": "93Nb", "quadrupole_coupling_size_MHz": 54.0, "highest_NQR_line_MHz": 8.98}, "Nb3": {"Vzz_1e21_V_per_m2": 6.78, "asymmetry": 0.12, "Vzz_axis": "at 38° to its shortest bond (to O)", "isotope": "93Nb", "quadrupole_coupling_size_MHz": 52.5, "highest_NQR_line_MHz": 8.73}, "Nb4": {"Vzz_1e21_V_per_m2": 6.88, "asymmetry": 0.24, "Vzz_axis": "at 40° to its shortest bond (to O)", "isotope": "93Nb", "quadrupole_coupling_size_MHz": 53.2, "highest_NQR_line_MHz": 8.82}, "O1": {"Vzz_1e21_V_per_m2": 1.63, "asymmetry": 0.48, "isotope": "17O", "quadrupole_coupling_size_MHz": 1.01, "highest_NQR_line_MHz": 0.291}, "O2": {"Vzz_1e21_V_per_m2": 1.62, "asymmetry": 0.48, "isotope": "17O", "quadrupole_coupling_size_MHz": 1.0, "highest_NQR_line_MHz": 0.289}, "O3": {"Vzz_1e21_V_per_m2": -3.1, "asymmetry": 0.61, "isotope": "17O", "quadrupole_coupling_size_MHz": 1.92, "highest_NQR_line_MHz": 0.541}, "O4": {"Vzz_1e21_V_per_m2": -3.14, "asymmetry": 0.62, "isotope": "17O", "quadrupole_coupling_size_MHz": 1.95, "highest_NQR_line_MHz": 0.549}, "O5": {"Vzz_1e21_V_per_m2": -2.65, "asymmetry": 0.72, "isotope": "17O", "quadrupole_coupling_size_MHz": 1.64, "highest_NQR_line_MHz": 0.454}, "O6": {"Vzz_1e21_V_per_m2": -2.58, "asymmetry": 0.68, "isotope": "17O", "quadrupole_coupling_size_MHz": 1.6, "highest_NQR_line_MHz": 0.445}, "O7": {"Vzz_1e21_V_per_m2": -2.49, "asymmetry": 0.74, "isotope": "17O", "quadrupole_coupling_size_MHz": 1.54, "highest_NQR_line_MHz": 0.425}, "O8": {"Vzz_1e21_V_per_m2": -2.59, "asymmetry": 0.88, "isotope": "17O", "quadrupole_coupling_size_MHz": 1.6, "highest_NQR_line_MHz": 0.433}, "O9": {"Vzz_1e21_V_per_m2": -3.12, "asymmetry": 0.55, "isotope": "17O", "quadrupole_coupling_size_MHz": 1.93, "highest_NQR_line_MHz": 0.55}, "O10": {"Vzz_1e21_V_per_m2": -3.11, "asymmetry": 0.58, "isotope": "17O", "quadrupole_coupling_size_MHz": 1.92, "highest_NQR_line_MHz": 0.545}, "O11": {"Vzz_1e21_V_per_m2": 1.61, "asymmetry": 0.46, "isotope": "17O", "quadrupole_coupling_size_MHz": 0.999, "highest_NQR_line_MHz": 0.289}, "O12": {"Vzz_1e21_V_per_m2": 1.62, "asymmetry": 0.6, "isotope": "17O", "quadrupole_coupling_size_MHz": 1.01, "highest_NQR_line_MHz": 0.284}}}, "structure": {"cell": {"a": 5.072, "b": 5.781, "c": 14.413, "beta": 90.27}, "sites": [["Mn", "1a", 0, 0, 0], ["Mn", "1b", 0, 0.4931, 0.5], ["Mn", "1c", 0.5, 0.6436, 0], ["Fe", "1d", 0.5, 0.1491, 0.5], ["Nb", "2e", 0.0032, 0.0027, 0.6604], ["Nb", "2e", 0.0065, 0.5037, 0.8374], ["Nb", "2e", 0.4955, 0.6388, 0.3392], ["Nb", "2e", 0.4939, 0.1388, 0.163], ["O", "2e", 0.1535, 0.7052, 0.918], ["O", "2e", 0.1555, 0.2024, 0.5812], ["O", "2e", 0.1671, 0.1937, 0.2456], ["O", "2e", 0.1674, 0.6943, 0.2569], ["O", "2e", 0.1836, 0.7201, 0.5979], ["O", "2e", 0.1882, 0.2226, 0.9008], ["O", "2e", 0.3115, 0.421, 0.0992], ["O", "2e", 0.3183, 0.9212, 0.4036], ["O", "2e", 0.3324, 0.9481, 0.7437], ["O", "2e", 0.3335, 0.4492, 0.7548], ["O", "2e", 0.3462, 0.9382, 0.0821], ["O", "2e", 0.3508, 0.435, 0.4195]], "relaxed_in": "r²SCAN+U (U = 1.7 eV on Mn and 2.5 eV on Fe)", "starting_structure": "a calculated one from the Materials Project"}, "ground_state": {"method": "r²SCAN+U", "program": "dft", "energy_above_hull_meV_per_atom": 1, "magnetic_order": "ferrimagnetic", "kind_of_order_is_decided_in_this_method": false}, "notes_on_the_results": {"notes": ["By Löwdin's projections, Nb1's d orbitals hold 3.03 electrons, and dxy + dx²−y² − (dxz + dyz)/2 − dz² is +0.02, with z along the axis of Vzz; Nb2's d orbitals hold 3.03 electrons, and dxy + dx²−y² − (dxz + dyz)/2 − dz² is +0.01, with z along the axis of Vzz; Nb4's d orbitals hold 3.03 electrons, and dxy + dx²−y² − (dxz + dyz)/2 − dz² is +0.01, with z along the axis of Vzz. These counts move charge from anions to cations, so they compare only between sites with like neighbours, and to about 0.03 electron. A positive imbalance makes Vzz more positive, but uneven p orbitals, which aren't counted, often outweigh it.", "Where the asymmetry is near 1, Vzz's sign and axis say little.", "The remaining notes are on the crystal's structure and ground state.", "The magnetic order is undecided, since the lowest states are too close to rank with confidence.", "The gap depends on the order: in r²SCAN+U and on the same k-points, another state, with opposed spins and no net moment, has a gap that is 0.05 eV wider.", "The electrons with a U may settle in several states, and this is the lowest that a search found in this cell."]}, "run_times": {"this_property": ["r²SCAN+U single point with electric field gradients (36 atoms, 96 k-points, spin-polarised): 2.2 min on 16 vCPUs (AMD EPYC).", "r²SCAN+U single point (36 atoms, 96 k-points, spin-polarised): 2.4 min on 16 vCPUs (AMD EPYC).", "Together these used 74 vCPU-minutes."]}}